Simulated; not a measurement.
{"formula": "Ca6GaN5", "space_group": "P6_3/mcm", "property": "point defect", "of": {"defect": "Li on Ca's site"}, "method": {"name": "DD-RSH-CAM supercell at one k-point, with the atoms held where r²SCAN left them after a search in PBEsol, and corrected for its size", "program": "VASP 6.6.1, with our DFT code for the band gap and the permittivities, and pydefect 0.10.1 for the correction", "known_error": "Four deep acceptors' levels were 0.4 to 1.2 eV deeper than measured."}, "notes": ["Charges from +1 to −1 were calculated, in a supercell of 72 atoms whose images lie 10.9 Å apart. There, at one mean-value k-point, away from Γ, VASP relaxed eight defect structures with PBEsol, and then, with r²SCAN, the best at each charge that the defect held. A relaxation stops, often at its first step in the second functional, once it is predicted to gain under 4 meV more in the first or 8 meV in the second, and that gain is counted. One that runs out of steps may have up to 50 meV left. The size correction (after Kumagai and Oba) uses a static permittivity of 13.4 to 14.7 by axis.", "Only the nearest neighbours are listed, so longer bonds may be left out."], "structure": {"cell": {"a": 6.287, "c": 12.131}, "sites": [["Ca", "12k", 0.4099, 0, 0.1228], ["Ga", "2a", 0, 0, 0.25], ["N", "4d", "1/3", "2/3", 0], ["N", "6g", 0.7036, 0, 0.25]], "relaxed_in": "r²SCAN", "starting_structure": "a calculated one from the Materials Project"}, "values": {"host_band_gap_eV": 2.1, "stable_charges": [0, -1], "transition_levels": [{"charges": "0/-1", "above_valence_band_eV": 1.11, "below_conduction_band_eV": 0.99}]}, "ground_state": {"method": "r²SCAN", "program": "our DFT code", "energy_above_hull_meV_per_atom": 0, "magnetic_order": "none"}, "notes_on_the_results": {"notes": ["VASP then ran DD-RSH-CAM on three of the defect's structures and on the perfect cell, with the atoms held. Those are the states that were stable in r²SCAN or might become so, and the hybrid hasn't tested any other charge. The valence-band top is the perfect cell's highest level, moved by r²SCAN's step from its k-point to the true top, and the gap of 2.1 eV is DD-RSH-CAM's by our DFT code. DD-RSH-CAM's share of exact exchange falls from 100% at short range to 20% at long range, which is the inverse of the crystal's electronic permittivity, and is half way between at 0.4 Å.", "As the Fermi level rises through the gap, the defect's charge goes from 0 to −1. (0/−1) lies 1.11 eV above the valence-band top and 0.99 eV below the conduction-band bottom. No positive state was found to be stable in the gap.", "Counting from the valence-band top, the study from r²SCAN's energies, in HSE06's gap of 1.6 eV, has (0/−1) at 0.70 eV. That puts (0/−1) 0.93 eV below HSE06's conduction-band bottom.", "At a charge of −1, it has 3 N at 2.16 to 2.21 Å, where Ca had 5 N at 2.41 to 2.77 Å (of which 2 N are now 3.41 Å away), and lies 0.5 Å off the site. At a charge of 0, with one unpaired electron and 85% of the atoms' spin on two N, it has 3 N at 2.11 to 2.15 Å, where Ca had 5 N at 2.41 to 2.77 Å (of which 2 N are now 3.43 Å away), and lies 0.6 Å off the site.", "The remaining notes are on the crystal's structure and ground state.", "At its size, the gap in r²SCAN is typically 20 to 40% too narrow, by our tests, and can be under half the real one."]}, "run_times": {"this_property": ["Our DFT code, r²SCAN DFPT permittivity and Born charges with their ground state (24 atoms, 75 k-points, further k-points of its own for the field's response): 40 s on 16 vCPUs (AMD EPYC).", "Our DFT code, RPA@r²SCAN dielectric matrix at one q-point with its ground state (24 atoms, 4 k-points, 1,732 empty bands, 150 eV screening cutoff): 57 s on 16 vCPUs (AMD EPYC).", "Our DFT code, DD-RSH-CAM single point (24 atoms, 75 k-points): 1.9 min on 16 vCPUs (AMD EPYC).", "Our DFT code, DD-RSH-CAM's screened stand-in single point with band energies (24 atoms, 75 k-points, bands at 1 k-point): 2.5 min on 16 vCPUs (AMD EPYC).", "Our DFT code, r²SCAN single point (24 atoms, 32 k-points): 11 s on 4 vCPUs (AMD EPYC).", "Our DFT code, HSE06 single point with band energies (24 atoms, 75 k-points, bands at 1 k-point): 2.5 min on 16 vCPUs (AMD EPYC).", "Our DFT code, r²SCAN single point with band energies (24 atoms, 75 k-points, bands at 4 k-points): 15 s on 4 vCPUs (AMD EPYC).", "Our DFT code, r²SCAN DFPT Γ-point phonons, permittivity and Born charges with their ground state (24 atoms, 75 k-points, further k-points of its own for the field's response): 82 s on 16 vCPUs (AMD EPYC).", "pydefect, finite-size charge corrections, 13 runs: 2 to 4 s each on 4 vCPUs (AMD EPYC), summing to 32 s.", "Its runs, timed or not, include those on the perfect crystal, and the semilocal search for the defect's structures."]}}